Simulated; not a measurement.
{"formula": "La3Ni3Bi", "space_group": "P6_3/m", "property": "optical response and colour of a metal", "method": {"name": "r²SCAN", "program": "dft", "known_error": "In our tests on 21 metals, its reflectance near 633 nm missed the measured one by 4 percentage points in the median, but by 19 to 28 in copper, TiN and AuAl₂, and in an earlier test by 38 in VN."}, "notes": ["The spectrum is that of independent particles, without local fields or spin–orbit coupling. The free electrons' damping isn't calculated, but taken as 0.1 eV. The transitions between bands are smeared by 0.1 eV, and their lifetimes, which would smooth peaks and dips, are left out.", "A reflectance is a flat surface's at normal incidence, and the colour is that of its mirror reflection in daylight. They and ε are means over polarisations. The film is free-standing and has that mean ε, and the sunlight is AM1.5G. The sphere is far smaller than the wavelength, and a value for a range is a mean over photon energy.", "r²SCAN misplaces the f levels of La, so the transitions from or to them are unreliable.", "The lowest plasmon is taken as the first energy at which ε₁ rises through zero with an ε₂ under 2, or under 5 if that zero is sharp. The strongest peak of energy loss can lie far higher. Over 8 eV ε₁ often grazes zero, so the plasmon can be many eV wide, and another zero could have counted. Its energy hasn't been tested against measurement."], "values": {"unscreened_plasma_energy_of_free_electrons_eV": 2.61, "least_unscreened_plasma_energy_over_polarisations_eV": 1.65, "polarisation_of_plasmon_and_onset": "along c", "lowest_plasmon_eV": 12.21, "interband_onset_eV": null, "reflectance_percent": {"450 nm": 49, "550 nm": 51, "633 nm": 51, "650 nm": 51}, "permittivity_at_633_nm": {"ε1": 3.4, "ε2": 20}, "interband_ε2": {"0.5 eV": 34, "0.75 eV": 29, "1 eV": 25, "1.25 eV": 26, "1.5 eV": 25, "2 eV": 20, "3 eV": 14, "5 eV": 8.4}, "colour_CIELAB": {"L*": 76, "a*": 0, "b*": 2, "C*": 2}, "sunlight_absorbed_by_an_opaque_piece_percent": 47, "daylight_through_a_10_nm_film_percent": 24, "width_of_hyperbolic_range_eV": 0.0, "absorption_of_a_small_sphere_in_water_um2_per_um3": {"400 to 700 nm": 15, "700 to 1350 nm": 5.2}, "mean_interband_ε2_from_800_to_2500_nm": 27}, "structure": {"cell": {"a": 9.695, "c": 4.264}, "sites": [["La", "6h", 0.3699, 0.0624, 0.25], ["Ni", "6h", 0.0174, 0.865, 0.25], ["Bi", "2c", "1/3", "2/3", 0.25]], "relaxed_in": "r²SCAN", "starting_structure": "a calculated one from the Alexandria database"}, "ground_state": {"method": "r²SCAN", "program": "dft", "energy_above_hull_meV_per_atom": 14, "magnetic_order": "none"}, "notes_on_the_results": {"notes": ["The free electrons' plasma energy is 2.61 eV (1.7 across c and 3.9 along c). The plasmon is given for light polarised along c, where the crystal conducts best. That polarisation's ε₁ first rises through zero at 1.15 eV, but with an ε₂ of 16 that is too damped to count as a plasmon. The lowest zero that is sharp, or has little loss, is the plasmon at 12.21 eV.", "For light polarised along c, the ε₂ of the transitions between bands is already over 1 at 0.3 eV, the lowest energy that is looked at, so no onset is given. A clear window, in which it stays under 1 just above the plasmon, is looked for only where the plasmon lies under 5 eV.", "At 633 nm, depending on the polarisation, it reflects 53% across c and 49% along c, a contrast of 4 points.", "The absorption of a small sphere of it in water has no strong, clear peak between 0.5 and 5 eV, but rises to 64 μm² per μm³ by 5 eV. The sphere's plasmon needs ε₁ near −3.5 and a small ε₂.", "From 0.35 eV to 1.15 eV, ε₁ is negative for one polarisation and positive for another, and that is the widest of several such stretches. But to count as hyperbolic it has to be larger in size than ε₂ in both, and no such range is 0.05 eV wide. Within that stretch it comes nearest at 0.84 eV, where ε is 22 + 27i across c and −20 + 29i along c."]}, "run_times": {"this_property": ["r²SCAN single point with independent-particle optics (14 atoms, 250 k-points, 301 bands, k·p interpolation between the k-points): 6.2 min on 4 vCPUs (AMD EPYC)."]}}